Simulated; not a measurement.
{"formula": "UHCl6", "space_group": "P-1", "property": "effective masses", "method": {"name": "r²SCAN+rVV10 without spin–orbit coupling or phonons, as the bare bands' conductivity masses, averaged over each edge's carriers at 300 K", "program": "The DFT code and BoltzTraP2 26.3.1"}, "notes": ["A carrier's mass is the harmonic mean over directions.", "The distance to the next band is the least at one k-point, among the states within 0.1 eV of the edge.", "A density-of-states mass is that of one band with both spins which would hold as many carriers.", "The moments are held in their order, which a real crystal may have lost at 300 K. Another order, even of nearly the same energy, can halve or double a heavy mass.", "Values are capped at 50 mₑ. A heavier mass is only rough, and the interpolation's noise can make it far too light.", "In reality an actinide's 5f bands are much changed by spin–orbit coupling and by correlation, which are left out, so the figures for any edge that is made of them are only a rough guide.", "Coordinates of k are in the reciprocal axes of the conventional cell.", "The remaining notes are on the crystal's structure and ground state.", "A partly filled 5f shell has several states in r²SCAN, and a calculation can end in one that is up to 0.1 eV per atom above the lowest, with another gap and another ranking of the magnetic orders. In our tests against measurement, r²SCAN bound uranium's fluorides and chlorides too strongly, by 0.06 to 0.24 eV per atom, and most at its highest valences.", "The ground state's moments on uranium are the spins alone, without the orbital moments that spin–orbit coupling brings. The real moments on uranium, and their order, may be quite different, or they may vanish.", "r²SCAN puts the filled 5f levels of uranium too high and the empty ones too low, so the real gap may be much wider than r²SCAN's, as it was by 1.5 to 2 eV in our tests of three dioxides.", "With spin–orbit coupling a gap in r²SCAN+rVV10 is usually too narrow, so it needn't be nearer the real one than the gap without.", "r²SCAN+rVV10 can choose the wrong magnetic order, or give one to a crystal that really has none."], "caution": "Some of these results are doubtful; see the notes after them.", "values": {"electron_mass_mₑ": 19, "electron_masses_by_direction_mₑ": {"at 13° from b": 8.6, "at 21° from [01−1]": 26, "normal to the bc plane": "over 50"}, "electron_density_of_states_mass_mₑ": 11, "effective_density_of_conduction_states_at_300_K_per_cm3": 9.4e+20, "conduction_bottom_at": "zone-boundary point k = (0, 0.5, 0.5)", "distance_to_the_next_conduction_band_of_its_spin_eV": 0.09, "distance_to_the_conduction_bottom_of_the_other_spin_eV": 0.34, "hole_mass_mₑ": "over 50", "hole_masses_by_direction_mₑ": {"at 16° from the normal to the bc plane": "over 50", "at 6° from c": "over 50", "normal to the ac plane": "over 50"}, "hole_density_of_states_mass_mₑ": 28, "effective_density_of_valence_states_at_300_K_per_cm3": 3.8e+21, "valence_top_at": "zone-boundary point k = (0, 0.5, 0)", "distance_to_the_next_valence_band_of_its_spin_eV": 0.89, "distance_to_the_valence_top_of_the_other_spin_eV": 0.93}, "structure": {"cell": {"a": 6.367, "b": 6.884, "c": 6.48, "alpha": 61.1, "beta": 59.66, "gamma": 63.94}, "sites": [["U", "1a", 0, 0, 0], ["H", "1c", 0, 0.5, 0], ["Cl", "2i", 0.0749, 0.7203, 0.7779], ["Cl", "2i", 0.2486, 0.2408, 0.5903], ["Cl", "2i", 0.3867, 0.7563, 0.0931]], "relaxed_in": "r²SCAN+rVV10", "starting_structure": "a calculated one from the Alexandria database"}, "ground_state": {"method": "r²SCAN+rVV10", "program": "dft", "energy_above_hull_meV_per_atom": 14, "magnetic_order": "ferromagnetic", "kind_of_order_is_decided_in_this_method": false}, "notes_on_the_results": {"notes": ["Electrons, whose edge lies at the zone-boundary point k = (0, 0.5, 0.5): 8.57 mₑ at 13° from b, 25.6 at 21° from [01−1] and 320 normal to the bc plane, with a harmonic mean of 18.9. Their density-of-states mass, that of one band with both spins which would hold as many carriers as all their valleys do, is 11.2 mₑ. At the edge's own wavevector, the next band of its spin lies 0.15 eV higher. Among the states within 0.1 eV of the edge, that vertical distance falls to about 0.09 eV. The other spin's edge lies about 0.34 eV higher.", "The valence band comes within 0.02 eV of its top at the zone-boundary point k = (0, 0.5, 0.5) too.", "Holes, whose edge lies at the zone-boundary point k = (0, 0.5, 0): 1200 mₑ at 16° from the normal to the bc plane, 1500 at 6° from c and 76000 normal to the ac plane, with a harmonic mean of 2000. Their band comes within 0.02 eV of that edge at the zone-boundary point k = (0, 0.5, 0.5), where the gap counts as direct. Their density-of-states mass, that of one band with both spins which would hold as many carriers as all their valleys do, is 28.4 mₑ. At the edge's own wavevector, the next band of its spin lies 1.15 eV lower. Among the states within 0.1 eV of the edge, that vertical distance falls to about 0.89 eV. The other spin's edge lies about 0.93 eV lower.", "HSE06 puts the conduction bottom at zone-boundary point k = (0.5, 0.5, 0.5), so the electrons' masses may differ from these.", "HSE06 puts the valence top near k = (0.5, 0.33, 0), so the holes' masses may differ from these.", "The gap of these bands, 1.50 eV, is well under HSE06's, 3.56, so their edges may be other states than the real ones, or have other shapes.", "The remaining notes are on the crystal's structure and ground state.", "The magnetic order is undecided, since the lowest states are too close to rank with confidence."], "on_the_method": {"known_error": "We have no test on magnets or on bands as narrow as its electrons' and holes', whose masses depend strongly on the functional, and whose real carriers often hop as small polarons."}}, "run_times": {"this_property": ["r²SCAN+rVV10 single point with band energies, 5 runs (8 atoms, 216 k-points, spin-polarised): from 10 s (bands at 2 k-points) to 79 s (bands at 320 k-points) on 16 vCPUs, summing to 3.3 min.", "BoltzTraP2, band interpolation and Boltzmann transport (8 atoms, 7 bands, 311 irreducible k-points): 7 s on 4 vCPUs (AMD EPYC).", "Together these used 53 vCPU-minutes."]}}